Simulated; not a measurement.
{"formula": "SiSe2", "space_group": "I-42d", "property": "point defect", "of": {"defect": "As on Si's site"}, "method": {"name": "HSE06 supercell at one k-point, with the atoms held where r²SCAN+rVV10 left them after a search in PBEsol, and corrected for its size", "program": "VASP 6.6.1, with our DFT code for the band gap and the permittivities, and pydefect 0.10.1 for the correction"}, "notes": ["Charges from +1 to −3 were calculated, in a supercell of 48 atoms whose images lie 11.6 Å apart. There, at one mean-value k-point, away from Γ, VASP relaxed 19 defect structures with PBEsol, and then, with r²SCAN+rVV10, the best at each charge that the defect held. A relaxation stops, often at its first step in the second functional, once it is predicted to gain under 4 meV more in the first or 8 meV in the second, and that gain is counted. One that runs out of steps may have up to 50 meV left. The size correction (after Kumagai and Oba) uses a static permittivity of 7.8 to 8.6 by axis.", "Only the nearest neighbours are listed, so longer bonds may be left out.", "The remaining notes are on the crystal's structure and ground state.", "The gap in r²SCAN+rVV10 is typically 20 to 30% too narrow, by our tests."], "caution": "Some of these results are doubtful; see the notes after them.", "values": {"host_band_gap_eV": 3.27, "stable_charges": [1, 0, -1], "transition_levels": [{"charges": "+1/0", "above_valence_band_eV": 1.39, "below_conduction_band_eV": 1.89}, {"charges": "0/-1", "above_valence_band_eV": 1.66, "below_conduction_band_eV": 1.61}]}, "structure": {"cell": {"a": 5.784, "c": 9.17}, "sites": [["Si", "4a", 0, 0, 0], ["Se", "8d", 0.2334, 0.25, 0.125]], "relaxed_in": "r²SCAN+rVV10", "starting_structure": "a calculated one from the Alexandria database"}, "ground_state": {"method": "r²SCAN+rVV10", "program": "our DFT code", "energy_above_hull_meV_per_atom": 0, "magnetic_order": "none"}, "notes_on_the_results": {"notes": ["VASP then ran HSE06 on five of the defect's structures and on the perfect cell, with the atoms held. Those are the states that were stable in r²SCAN or might become so, and the hybrid hasn't tested any other charge. The valence-band top is the perfect cell's highest level, moved by r²SCAN's step from its k-point to the true top, and the gap of 3.3 eV is HSE06's by our DFT code.", "As the Fermi level rises through the gap, the defect's charge goes from +1 to 0, then −1. (+1/0) lies 1.39 eV above the valence-band top and 1.89 eV below the conduction-band bottom. (0/−1) lies 1.66 eV above the valence-band top and 1.61 eV below the conduction-band bottom.", "Counting from the valence-band top, the study from r²SCAN+rVV10's energies, in the same gap, has (+1/0) at 1.23 eV; (0/−1) at 1.58 eV; (−1/−3) at 3.24 eV.", "At a charge of +1, it has 4 Se at 2.38 Å, where Si had 4 Se at 2.29 Å. At a charge of 0, with one unpaired electron and 85% of the atoms' spin on four Se and one As, it has 4 Se at 2.45 to 2.50 Å, where Si had 4 Se at 2.29 Å. At a charge of −1, it has 4 Se at 2.47 to 2.64 Å, where Si had 4 Se at 2.29 Å, and lies 0.4 Å off the site.", "HSE06 often makes so wide a gap too narrow, by a few tenths of an eV or, in the widest, by over 2 eV, so levels may lie further from one edge or both than is given, and one just inside the true gap may be missed.", "Another form of this crystal is 4 meV per atom lower, so this one may be unstable to a distortion that this supercell can't hold."], "on_the_method": {"known_error": "Twenty donors' levels were 0.13 eV from measured ones on average, but the eight deeper than 0.1 eV were 0.3 off and the worst 1.2."}}, "run_times": {"this_property": ["Our DFT code, r²SCAN single point, 2 runs (6 atoms): 6 s (75 k-points) and 8 s (245 k-points) on 4 vCPUs (AMD EPYC).", "Our DFT code, r²SCAN single point with band energies, 3 runs (6 atoms, 75 k-points): from 7 s (bands at 17 k-points) to 12 s (bands at 60 k-points) on 4 vCPUs (AMD EPYC), summing to 27 s.", "Our DFT code, HSE06 single point with band energies (6 atoms, 75 k-points, bands at 4 k-points): 46 s on 16 vCPUs (Intel Xeon).", "Our DFT code, r²SCAN single point with band energies (6 atoms, 5×5×5 k-mesh, bands at 4 k-points): 12 s on 4 vCPUs (Intel Xeon).", "Our DFT code, r²SCAN DFPT Γ-point phonons, permittivity and Born charges with their ground state (6 atoms, 5×5×5 k-mesh, further k-points of its own for the field's response): 9 s on 16 vCPUs (AMD EPYC).", "pydefect, finite-size charge corrections, 32 runs: 2 to 3 s each on 4 vCPUs, summing to 81 s.", "Its runs, timed or not, include those on the perfect crystal, and the semilocal search for the defect's structures."]}}